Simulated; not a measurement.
{"material": "amorphous SiO₂/largely crystalline HfO₂ with an oxide layer of 75% Y and 25% Mo", "family": "dipole layers between amorphous silica and largely crystalline hafnia", "design": {"dopant": "Y", "codopant": "Mo", "share": 25}, "added_cations_1e14_per_cm2": {"Mo": 1.81, "Y": 5.44}, "method": "Learned potentials made this structure. NEP89 quenched the two films, and PET-MAD relaxed them, and then, with every mass set to 25 u, melted the middle of the stack at 5000 K, held it at 3200 K for 4.5 ps, cooled it to 1400 K in 9 ps and then to 100 K, and relaxed it. r²SCAN at 500 eV (PAW, Γ point, dipole correction) then relaxed it for up to 12 steps, towards 0.12 eV/Å. Atoms tagged 0 stayed where the potentials put them, and those tagged 2 moved as one body. The undoped stacks' and crystalline oxides' values were calculated beforehand in the DFT code, with the same PAW files. A threshold shift is the vacuum step of a blank, which is the same stack with a layer of HfO₂, less this stack's.", "check_against_measurements": "This method missed its check: for six elements, differences between mean shifts were 0.32 V off, where 0.25 was allowed and predicting no change gives 0.44. That supports a large change's direction, and not its size. The other quantities are unchecked. No measured shift was compared for Mo. Measured with Y alone, in other stacks: −0.14 V for 0.1 nm of its oxide, and −0.22 V for 0.7 nm (Zheng et al., IEEE Transactions on Electron Devices, 2022).", "limits": "There is no silicon channel, gate metal or fixed charge, and the layer was put at the interface by hand. The potentials have no explicit long-range electrostatics. PET-MAD's energies favour large dipoles more than r²SCAN's do, so it probably exaggerates differences between layers. The slab's free faces can set its gap. The melt's height is fixed by an assumed volume for each oxide, which the added thickness mostly repeats.", "note": "This is one small glass. Its step scatters from glass to glass by 0.6 to 1.2 V, depending on the layer, so only the mean of many is a prediction. A state's shares are as the DFT code divides it among the atoms, and another division would give other shares.", "zero_of_the_shifts": "The blank only adds HfO₂ to HfO₂, which should shift nothing, yet its vacuum step lies 0.26 ± 0.05 V from that of the stack with no layer, for an unknown cause. So the zero of these shifts is unsure by about that much, and those from the blank were mostly more negative than the measured ones.", "threshold_shift_of_all_cells_V": {"mean": -0.419, "standard_error": 0.08, "cells": 128, "mean_from_the_stack_with_no_layer": -0.154}, "r2SCAN": {"vacuum_step_hafnia_less_silica_eV": -0.992, "slab_gap_eV": 2.102, "highest_filled_state_shares": {"O": 0.96, "Si": 0.0, "Hf": 0.04, "Mo": 0.0, "Y": 0.0}, "lowest_empty_state_shares": {"O": 0.41, "Si": 0.0, "Hf": 0.05, "Mo": 0.52, "Y": 0.02}, "threshold_shift_V": 0.026, "largest_force_left_eV_per_angstrom": 0.102, "dopants": {"Mo": {"effective_coordination_number": 4.28, "oxygen_bond_angstrom": 1.79, "share_of_its_oxygens_on_Si": 0.22, "share_of_its_oxygens_on_Hf": 0.44}, "Y": {"effective_coordination_number": 5.29, "oxygen_bond_angstrom": 2.266, "share_of_its_oxygens_on_Si": 0.26, "share_of_its_oxygens_on_Hf": 0.74}}, "Si_O_Si_bridges": 41, "oxygens_on_one_Si": 14, "O_O_bonds": 0}, "HSE06_on_that_structure": {"vacuum_step_hafnia_less_silica_eV": -1.081, "slab_gap_eV": 3.163}, "structure_from_the_learned_potentials": {"cell_angstrom": [10.5, 10.5, 30.0], "elements": "O Si Si Si O O O Si O O O O O O O Si O O Si Si O O Si O O Si O O Si O Si O Si O Si O O O Si O O O O O Si Si O O O Si O O O O Si O O Si O O O O O Si O Si O Si Si Si O O O O Hf O O O Hf Hf O Hf O Hf Hf O O Hf O O O O Hf O O O O Hf Hf O O O Hf O O Hf O O O O Hf O Hf Hf O O Hf Hf Hf O O O O O O O O O Hf O O Hf Hf Hf Hf O O O O Hf O O O O O O Mo Y Y Y O O O O Y O Y O O Y O O Mo O O O O", "tags": "00010101100101010011101101110001011110000001000010010101011110101100010112121211111222221212111212222222112122211212121121221211112122121122211111111111111111111111111", "positions_angstrom": [[7.743, 0.365, 5.798], [9.655, 6.299, 8.417], [7.18, 1.645, 6.673], [8.97, 6.922, 11.454], [1.966, 5.513, 6.0], [2.65, 3.938, 9.927], [10.245, 7.582, 7.632], [2.326, 9.262, 10.594], [1.96, 0.284, 11.067], [6.762, 8.245, 5.604], [7.498, 1.3, 8.251], [9.845, 0.08, 10.475], [8.402, 5.485, 7.766], [3.382, 10.234, 19.721], [0.429, 5.288, 8.339], [8.551, 10.064, 11.314], [3.124, 0.401, 7.025], [3.268, 7.054, 7.763], [7.672, 7.857, 15.415], [9.787, 6.072, 16.873], [1.855, 7.208, 14.022], [9.973, 4.476, 6.047], [4.226, 7.062, 11.25], [2.953, 6.094, 11.508], [5.882, 6.712, 7.591], [6.69, 6.483, 13.11], [8.654, 8.482, 11.48], [7.232, 10.264, 10.375], [1.796, 0.036, 7.895], [5.55, 1.588, 6.474], [4.544, 6.226, 8.349], [1.274, 8.354, 11.465], [3.195, 3.532, 8.441], [9.346, 6.556, 9.951], [2.632, 4.506, 11.429], [1.255, 4.411, 12.282], [9.483, 4.443, 16.8], [1.057, 1.199, 8.789], [6.973, 10.341, 8.8], [4.412, 6.795, 5.464], [4.245, 4.676, 7.967], [9.366, 8.758, 5.612], [4.045, 2.17, 8.55], [5.267, 6.937, 12.471], [7.913, 9.271, 6.193], [8.308, 4.665, 6.369], [7.144, 5.593, 5.565], [2.264, 9.379, 8.94], [6.224, 5.603, 18.504], [2.872, 6.86, 6.185], [5.365, 10.351, 8.442], [4.88, 6.492, 9.892], [7.734, 9.245, 7.842], [5.333, 2.347, 13.904], [6.051, 6.814, 5.979], [3.745, 3.689, 12.284], [7.751, 3.126, 6.343], [0.804, 7.764, 12.912], [8.215, 9.37, 15.726], [8.859, 6.82, 15.771], [0.305, 2.374, 11.176], [1.903, 3.441, 7.429], [7.688, 6.046, 11.909], [0.908, 4.65, 6.906], [10.164, 6.672, 12.532], [4.025, 3.293, 13.824], [0.64, 10.018, 6.923], [0.274, 8.526, 6.432], [4.538, 0.976, 7.592], [0.663, 1.026, 10.371], [1.712, 7.989, 5.794], [8.449, 0.229, 12.785], [9.514, 9.754, 19.008], [2.089, 5.824, 22.714], [10.079, 2.271, 20.385], [10.062, 2.328, 22.508], [8.474, 1.048, 20.728], [2.09, 9.324, 22.717], [2.636, 6.852, 18.251], [5.174, 5.788, 20.176], [0.541, 10.49, 15.956], [9.969, 6.051, 20.368], [3.03, 1.305, 17.3], [3.555, 9.323, 24.115], [6.22, 0.58, 23.013], [7.335, 2.331, 22.715], [4.807, 5.829, 22.531], [6.22, 7.578, 23.013], [9.071, 6.277, 18.349], [4.85, 0.577, 24.487], [1.858, 8.646, 17.809], [7.666, 4.08, 24.532], [8.261, 9.382, 20.438], [0.781, 6.641, 16.486], [8.721, 7.524, 20.698], [7.332, 9.329, 22.718], [0.911, 7.528, 20.846], [3.555, 2.322, 24.115], [8.812, 2.328, 24.096], [10.104, 7.578, 24.462], [7.664, 0.581, 24.53], [10.06, 5.827, 22.508], [3.554, 5.823, 24.113], [4.807, 9.328, 22.532], [6.087, 7.537, 20.944], [7.912, 4.441, 18.199], [2.407, 7.572, 24.531], [6.707, 9.472, 19.095], [2.407, 4.073, 24.531], [4.85, 7.574, 24.488], [0.975, 0.573, 22.996], [7.36, 7.794, 13.825], [9.487, 0.004, 14.5], [0.975, 4.073, 22.993], [5.972, 0.491, 20.968], [2.407, 0.573, 24.536], [6.849, 2.219, 20.346], [8.812, 5.827, 24.095], [5.493, 5.641, 16.087], [6.325, 7.439, 16.19], [10.106, 4.075, 24.464], [4.017, 7.632, 19.504], [10.103, 0.578, 24.463], [4.85, 4.077, 24.489], [0.999, 5.828, 18.933], [4.808, 2.33, 22.532], [6.64, 4.062, 16.552], [1.935, 3.981, 16.997], [1.778, 4.001, 18.974], [8.89, 1.58, 15.711], [2.09, 2.322, 22.717], [5.112, 9.151, 20.342], [0.974, 7.574, 22.993], [8.811, 9.327, 24.095], [1.534, 8.77, 15.706], [7.334, 5.828, 22.716], [7.776, 2.381, 18.544], [0.742, 4.009, 20.823], [7.665, 7.578, 24.53], [6.22, 4.079, 23.014], [10.06, 9.328, 22.508], [5.366, 1.737, 18.83], [8.774, 4.152, 20.077], [0.83, 0.757, 20.861], [0.286, 1.471, 13.686], [3.495, 5.112, 19.314], [0.021, 3.076, 12.952], [2.064, 5.278, 15.166], [1.025, 9.396, 19.771], [4.219, 0.822, 15.321], [8.805, 3.333, 13.019], [3.615, 6.355, 16.628], [2.985, 2.551, 19.935], [6.552, 5.346, 14.257], [0.602, 2.333, 16.276], [0.178, 8.946, 13.894], [7.675, 0.373, 17.388], [6.068, 4.037, 20.831], [6.189, 1.063, 16.098], [7.221, 2.868, 14.849], [0.451, 2.414, 18.566], [0.422, 3.869, 14.588], [3.677, 1.33, 18.932], [3.228, 9.461, 15.257], [3.755, 8.605, 11.014], [4.148, 4.658, 14.74], [2.864, 2.429, 14.57]]}, "structure_after_r2SCAN": {"cell_angstrom": [10.5, 10.5, 30.0], "elements": "O Si Si Si O O O Si O O O O O O O Si O O Si Si O O Si O O Si O O Si O Si O Si O Si O O O Si O O O O O Si Si O O O Si O O O O Si O O Si O O O O O Si O Si O Si Si Si O O O O Hf O O O Hf Hf O Hf O Hf Hf O O Hf O O O O Hf O O O O Hf Hf O O O Hf O O Hf O O O O Hf O Hf Hf O O Hf Hf Hf O O O O O O O O O Hf O O Hf Hf Hf Hf O O O O Hf O O O O O O Mo Y Y Y O O O O Y O Y O O Y O O Mo O O O O", "tags": "00010101100101010011101101110001011110000001000010010101011110101100010112121211111222221212111212222222112122211212121121221211112122121122211111111111111111111111111", "positions_angstrom": [[7.743, 0.365, 5.798], [9.655, 6.299, 8.417], [7.18, 1.645, 6.673], [8.929, 6.944, 11.422], [1.966, 5.513, 6.0], [2.612, 3.929, 9.904], [10.245, 7.582, 7.632], [2.292, 9.279, 10.581], [1.935, 0.295, 11.077], [6.762, 8.245, 5.604], [7.498, 1.3, 8.251], [9.815, 0.188, 10.506], [8.402, 5.485, 7.766], [3.346, 10.214, 19.219], [0.429, 5.288, 8.339], [8.539, 10.099, 11.318], [3.124, 0.401, 7.025], [3.268, 7.054, 7.763], [7.647, 7.844, 15.316], [9.74, 6.033, 16.616], [1.872, 7.18, 13.853], [9.973, 4.476, 6.047], [4.173, 7.105, 11.211], [2.868, 6.161, 11.349], [5.882, 6.712, 7.591], [6.609, 6.542, 13.06], [8.735, 8.523, 11.488], [7.219, 10.239, 10.373], [1.796, 0.036, 7.895], [5.55, 1.588, 6.474], [4.544, 6.226, 8.349], [1.208, 8.342, 11.355], [3.195, 3.532, 8.441], [9.304, 6.573, 9.925], [2.704, 4.548, 11.379], [1.468, 4.364, 12.418], [9.379, 4.42, 16.591], [1.057, 1.199, 8.789], [6.973, 10.341, 8.8], [4.412, 6.795, 5.464], [4.245, 4.676, 7.967], [9.366, 8.758, 5.612], [4.045, 2.17, 8.55], [5.152, 6.938, 12.469], [7.913, 9.271, 6.193], [8.308, 4.665, 6.369], [7.144, 5.593, 5.565], [2.264, 9.379, 8.94], [6.078, 5.572, 18.226], [2.872, 6.86, 6.185], [5.365, 10.351, 8.442], [4.888, 6.551, 9.878], [7.734, 9.245, 7.842], [5.49, 2.39, 13.628], [6.051, 6.814, 5.979], [4.0, 3.89, 12.094], [7.751, 3.126, 6.343], [0.771, 7.712, 12.792], [8.236, 9.323, 15.688], [8.864, 6.795, 15.479], [0.394, 2.486, 11.083], [1.903, 3.441, 7.429], [7.598, 6.141, 11.842], [0.908, 4.65, 6.906], [10.145, 6.592, 12.444], [4.175, 3.318, 13.599], [0.64, 10.018, 6.923], [0.274, 8.526, 6.432], [4.538, 0.976, 7.592], [0.668, 1.072, 10.364], [1.712, 7.989, 5.794], [8.375, 0.25, 12.783], [9.464, 9.785, 18.79], [1.829, 5.838, 22.425], [9.821, 2.258, 20.066], [9.802, 2.343, 22.218], [8.229, 0.992, 20.599], [1.83, 9.339, 22.428], [2.509, 6.775, 18.017], [5.036, 5.797, 19.922], [0.599, 10.44, 15.768], [9.825, 6.059, 20.08], [3.104, 1.315, 16.874], [3.295, 9.337, 23.825], [5.96, 0.594, 22.724], [7.075, 2.346, 22.426], [4.547, 5.844, 22.241], [5.96, 7.592, 22.724], [8.977, 6.311, 18.061], [4.59, 0.591, 24.198], [1.784, 8.586, 17.555], [7.405, 4.094, 24.242], [8.285, 9.353, 20.262], [0.759, 6.543, 16.26], [8.508, 7.452, 20.431], [7.072, 9.344, 22.429], [0.718, 7.604, 20.546], [3.295, 2.337, 23.826], [8.552, 2.343, 23.806], [9.844, 7.593, 24.173], [7.404, 0.595, 24.241], [9.8, 5.842, 22.218], [3.294, 5.838, 23.823], [4.547, 9.343, 22.242], [5.907, 7.527, 20.68], [7.849, 4.44, 17.987], [2.147, 7.587, 24.242], [6.67, 9.516, 18.98], [2.147, 4.088, 24.241], [4.59, 7.589, 24.199], [0.715, 0.588, 22.706], [7.22, 7.898, 13.748], [9.476, -0.063, 14.449], [0.715, 4.088, 22.704], [5.574, 0.596, 20.669], [2.147, 0.587, 24.246], [6.655, 2.183, 20.12], [8.552, 5.842, 23.806], [5.469, 5.613, 16.029], [6.351, 7.402, 16.151], [9.845, 4.089, 24.174], [3.874, 7.617, 19.256], [9.842, 0.592, 24.174], [4.59, 4.091, 24.2], [0.881, 5.747, 18.697], [4.548, 2.344, 22.243], [6.602, 3.95, 16.398], [1.943, 3.923, 16.82], [1.693, 3.923, 18.795], [8.936, 1.524, 15.635], [1.83, 2.336, 22.428], [4.988, 9.158, 20.066], [0.714, 7.589, 22.704], [8.551, 9.342, 23.806], [1.59, 8.711, 15.491], [7.074, 5.843, 22.427], [7.928, 2.368, 18.475], [0.582, 3.925, 20.559], [7.405, 7.592, 24.24], [5.96, 4.093, 22.724], [9.8, 9.342, 22.218], [5.501, 1.688, 18.357], [8.666, 4.263, 19.869], [0.606, 0.768, 20.596], [0.272, 1.411, 13.544], [3.364, 5.099, 19.118], [0.063, 3.044, 12.889], [2.083, 5.184, 14.941], [1.016, 9.455, 19.471], [4.334, 0.736, 14.862], [8.855, 3.349, 12.887], [3.56, 6.349, 16.416], [3.062, 2.487, 19.519], [6.547, 5.41, 14.203], [0.652, 2.218, 16.124], [0.142, 8.885, 13.769], [7.616, 0.384, 17.261], [5.905, 4.026, 20.54], [6.236, 0.992, 15.787], [7.311, 2.83, 14.691], [0.386, 2.345, 18.336], [0.392, 3.794, 14.541], [3.781, 1.306, 18.488], [3.263, 9.43, 15.012], [3.723, 8.661, 11.043], [4.196, 4.567, 14.667], [2.98, 2.37, 14.164]]}, "run_times": ["melt and quench of 2 cells with the learned potential PET-MAD, 64 runs (167 atoms): 3,238 to 5,527 s each on 4 vCPUs (AMD EPYC, Intel Xeon).", "r²SCAN relaxation, 128 runs (167 atoms): 131 to 953 s each on 16 vCPUs (AMD EPYC, Intel Xeon).", "HSE06 single point, 4 runs (167 atoms): 482 to 805 s each on 16 vCPUs (AMD EPYC, Intel Xeon)."]}